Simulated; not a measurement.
{"formula": "C12H36AgBiI12N4", "space_group": "P-1", "property": "spin–orbit splittings at the band edges", "method": {"name": "r²SCAN with spin–orbit coupling", "program": "dft", "known_error": "In our tests on 11 semiconductors with no atom heavier than tellurium, r²SCAN's split-off energies were typically 5% under the measured ones (in Carrier and Wei, arXiv:cond-mat/0403409), while its gaps are usually too narrow, and its spin splittings have had only one test against measurement (Sakano et al., arXiv:1205.3005)."}, "notes": ["The bands, and so the gap, were made self-consistent with spin–orbit coupling, with no atom moved.", "The crystal has an inversion, which with time reversal keeps every level twofold, so no band's spins are split.", "Coordinates of k are in the reciprocal axes of the conventional cell.", "The remaining notes are on the crystal's structure and ground state.", "r²SCAN+rVV10 puts Cu's and Ag's filled d levels too high, so such a compound's gap is typically 0.6 to 1.1 eV too narrow, and can close.", "With spin–orbit coupling a gap in r²SCAN+rVV10 is usually too narrow, so it needn't be nearer the real one than the gap without."], "caution": "The crystal's structure or ground state is in some doubt; see the notes after the results.", "structure": {"cell": {"a": 8.63, "b": 9.34, "c": 12.122, "alpha": 90.06, "beta": 95.14, "gamma": 90.77}, "sites": [["Ag", "1a", 0, 0, 0], ["Bi", "1e", 0.5, 0.5, 0], ["C", "2i", 0.0341, 0.5883, 0.3389], ["C", "2i", 0.0861, 0.4767, 0.259], ["C", "2i", 0.1762, 0.6601, 0.3985], ["C", "2i", 0.3209, 0.1666, 0.6331], ["C", "2i", 0.4142, 0.9967, 0.7812], ["C", "2i", 0.4533, 0.0716, 0.676], ["N", "2i", 0.0515, 0.5968, 0.8006], ["N", "2i", 0.4536, 0.0954, 0.1763], ["H", "2i", 0.0179, 0.6829, 0.8452], ["H", "2i", 0.0368, 0.4641, 0.6019], ["H", "2i", 0.038, 0.3317, 0.7063], ["H", "2i", 0.1117, 0.5275, 0.8545], ["H", "2i", 0.1269, 0.6344, 0.746], ["H", "2i", 0.1536, 0.5242, 0.1961], ["H", "2i", 0.1549, 0.3938, 0.3026], ["H", "2i", 0.2353, 0.7311, 0.3443], ["H", "2i", 0.2137, 0.1077, 0.6086], ["H", "2i", 0.2583, 0.5846, 0.4383], ["H", "2i", 0.2998, 0.2517, 0.6912], ["H", "2i", 0.3115, 0.9273, 0.7677], ["H", "2i", 0.3473, 0.0431, 0.1744], ["H", "2i", 0.3946, 0.0732, 0.8464], ["H", "2i", 0.4481, 0.186, 0.2244], ["H", "2i", 0.4406, 0.864, 0.3057], ["H", "2i", 0.4699, 0.1314, 0.098], ["H", "2i", 0.4767, -0.0079, 0.6135], ["I", "2i", 0.0502, 0.0234, 0.2235], ["I", "2i", 0.1124, 0.7958, 0.5318], ["I", "2i", 0.2029, 0.3081, 0.9766], ["I", "2i", 0.3006, 0.7687, 0.0286], ["I", "2i", 0.3808, 0.2762, 0.4855], ["I", "2i", 0.4591, 0.5419, 0.7471]], "relaxed_in": "r²SCAN+rVV10", "starting_structure": "a measured one from the Crystallography Open Database"}, "values": {"r²SCAN_gap_without_the_coupling_eV": 2.47, "r²SCAN_gap_with_the_coupling_eV": 1.61, "valence_top_at": "zone-boundary point k = (0, 0, 0.5)", "conduction_bottom_at": "Γ", "valence_spin_splitting_meV": 0, "valence_spin_splitting_coefficient_α_eV_Å": 0, "conduction_spin_splitting_meV": 0, "conduction_spin_splitting_coefficient_α_eV_Å": 0}, "ground_state": {"method": "r²SCAN+rVV10", "program": "dft", "energy_above_hull_meV_per_atom": 63, "magnetic_order": "none"}, "notes_on_the_results": {"notes": ["Without the coupling, the conduction edge at the zone-boundary point k = (0, 0, 0.5) has three levels within 365 meV. With it, the second pair of levels there lies 1.26 eV higher than the first, and the third 1.42 eV higher. The closest fit to one threefold level has a split-off energy of 1.32 eV. That doesn't count as a value, since levels so far apart may be unrelated, and fit by chance.", "Without the coupling, the valence edge isn't a threefold level that lies clear of the other bands, so it gets no split-off energy.", "The remaining notes are on the crystal's structure and ground state.", "The ground state's band edges weren't searched for again with spin–orbit coupling, so its gap with that may be too wide."]}, "run_times": {"this_property": ["r²SCAN single point, 2 runs (66 atoms): 13 s (12 k-points) and 28 s (40 k-points) on 16 vCPUs (AMD EPYC).", "r²SCAN single point with band energies, 2 runs (66 atoms, 12 k-points): 17 s (bands at 15 k-points) and 46 s (bands at 67 k-points) on 16 vCPUs (AMD EPYC).", "r²SCAN+SOC single point with band energies (66 atoms, 12 k-points, with a search for the band edges over many further k-points): 71 s on 16 vCPUs (AMD EPYC).", "Together these used 47 vCPU-minutes."]}}